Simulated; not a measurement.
{"formula": "SnTa(PO4)3", "space_group": "R3c", "property": "dielectric response", "method": {"name": "r²SCAN perturbation theory, at 0 K", "program": "dft"}, "notes": ["The indices and the reflectance, at normal incidence, hold well below the gap and above the vibrations, and the polarisability is by Clausius and Mossotti's relation. A single permittivity is a mean over directions, and the single index and the reflectance follow from the mean electronic permittivity. The principal indices are listed lowest first, and the birefringence is their spread.", "Tensors have x along a and y in the plane of a and b, and a Born tensor is that of the atom at its site's listed position, with a row for each direction of the field. An element's sites are numbered in the structure's order.", "The listed frequencies are harmonic, at Γ and transverse, with each degenerate set given once, and a negative one is imaginary. Stability away from Γ wasn't calculated.", "The values leave out spin–orbit coupling.", "The remaining notes are on the crystal's structure and ground state.", "In a wide-gap oxide of Ti, V, Nb, Ta, Mo or W, the gap in r²SCAN is typically 0 to 15% below the measured edge of absorption, by our tests."], "structure": {"cell": {"a": 8.667, "c": 22.494}, "sites": [["Sn", "6a", 0, 0, -0.0002], ["Ta", "6a", 0, 0, 0.212], ["P", "18b", 0.002, 0.2861, 0.1046], ["O", "18b", 0.0377, 0.2012, 0.7609], ["O", "18b", 0.0401, 0.2094, 0.0498], ["O", "18b", 0.1566, 0.4716, 0.1138], ["O", "18b", 0.1674, 0.4683, 0.826]], "relaxed_in": "r²SCAN", "starting_structure": "a calculated one from the Materials Project"}, "values": {"static_permittivity": null, "electronic_permittivity": 2.85, "ionic_permittivity": null, "refractive_index": 1.69, "principal_refractive_indices": [1.674, 1.696, 1.696], "birefringence": 0.022, "reflectance_below_the_gap": 0.066, "electronic_polarisability_Å3_per_formula_unit": 22.2, "static_permittivity_tensor": null, "electronic_permittivity_tensor": [[2.88, 0, 0], [0, 2.88, 0], [0, 0, 2.8]], "born_charges_e": [{"site": "Sn", "mean": 4.54, "tensor": [[4.59, -0.19, 0], [0.19, 4.59, 0], [0, 0, 4.44]]}, {"site": "Ta", "mean": 6.83, "tensor": [[6.84, 0.1, 0], [-0.1, 6.84, 0], [0, 0, 6.8]]}, {"site": "P", "mean": 4.31, "tensor": [[4.6, -0.37, 0.72], [-0.5, 4.23, -0.31], [1.26, 0.06, 4.11]]}, {"site": "O1", "mean": -2.32, "tensor": [[-1.39, 0.99, 0.49], [1.11, -3.81, -1.38], [0.69, -1.6, -1.77]]}, {"site": "O2", "mean": -1.76, "tensor": [[-1.54, 0.51, 0.53], [0.48, -1.64, -0.7], [0.36, -0.63, -2.1]]}, {"site": "O3", "mean": -1.85, "tensor": [[-1.39, -0.68, -0.35], [-0.63, -2.79, -0.54], [-0.51, -0.81, -1.37]]}, {"site": "O4", "mean": -2.17, "tensor": [[-1.41, -0.68, -0.73], [-0.82, -2.49, -1.63], [-0.73, -1.44, -2.62]]}], "infrared_active_frequencies_cm-1": [18, 100, 101, 114, 125, 143, 148, 153, 161, 163, 191, 201, 227, 231, 236, 256, 299, 304, 311, 326, 352, 366, 389, 406, 413, 413, 431, 442, 538, 555, 559, 572, 585, 589, 626, 631, 653, 933, 944, 955, 1007, 1044, 1104, 1119, 1124, 1140, 1152, 1156, 1249], "permittivity_that_each_adds": null, "other_optical_frequencies_cm-1": [-48, 141, 157, 205, 232, 236, 300, 379, 431, 440, 566, 584, 659, 1028, 1140, 1216, 1291], "highest_polar_longitudinal_frequency_cm-1": 1267}, "ground_state": {"method": "r²SCAN", "program": "dft", "energy_above_hull_meV_per_atom": 0, "magnetic_order": "none"}, "notes_on_the_results": {"notes": ["The static permittivity is too unsure to count as a result. A vibration at Γ is imaginary, at 48i cm⁻¹, so in r²SCAN the crystal would distort, unless zero-point motion or heat holds it. The ions' response holds only at a minimum. Moving the atoms along the vibration at 48i cm⁻¹ would lower the space group to R3. As calculated, the static permittivity would be 8.65 in the plane of a and b and 8.13 along c, with a mean of 8.48.", "The lowest optical vibration's kinetic energy is 96% O, and the highest one's 66% O and 34% P.", "By site, the lowest vibration's kinetic energy is 40% O3, 24% O1, 21% O2 and 11% O4."], "on_the_method": {"known_error": "In our tests against measurements, in r²SCAN, electronic permittivities under 5, in transition metals' compounds, were typically 10% off (4 crystals)."}}, "run_times": {"this_property": ["r²SCAN DFPT Γ-point phonons, permittivity and Born charges with their ground state (34 atoms, 25 k-points, further k-points of its own for the field's response): 1.9 min on 16 vCPUs (Intel Xeon)."]}}